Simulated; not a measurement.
{"formula": "K3NaTl2I6", "space_group": "C2/m", "property": "electric field gradients and quadrupole couplings", "method": {"name": "r²SCAN+rVV10", "program": "dft", "known_error": "In our tests on 74 crystals, 83 quadrupole couplings of various elements lay typically 10% from the measured ones, and within 25% four times in five, though small ones can be far off."}, "notes": ["The gradients are for atoms at rest. Vzz is the tensor's principal value of largest size. A coupling is the size of eQVzz/h, for the isotope's tabulated quadrupole moment Q (Stone, IAEA, INDC(NDS)-0833, 2021). A site's number counts its element's sites in the structure's order.", "Spin–orbit coupling is left out, which can move the gradients at and beside Tl and I. In our tests it moved some heavy elements' by next to nothing, and Bi's in Bi₂Se₃ by over half.", "We haven't compared a gradient at Tl with measurement, so the known error doesn't cover it.", "The remaining notes are on the crystal's structure and ground state.", "Without spin–orbit coupling, the gap in r²SCAN+rVV10 of a halide of Tl or Pb is typically about 10% too narrow.", "With spin–orbit coupling a gap in r²SCAN+rVV10 is usually too narrow, so it needn't be nearer the real one than the gap without."], "caution": "Some of these results are doubtful; see the notes after them.", "values": {"sites": {"K1": {"Vzz_1e21_V_per_m2": 0.66, "asymmetry": 0.89, "isotope": "39K", "quadrupole_coupling_size_MHz": 0.968, "highest_NQR_line_MHz": 0.545}, "K2": {"Vzz_1e21_V_per_m2": -0.35, "asymmetry": 0.39, "isotope": "39K", "quadrupole_coupling_size_MHz": 0.512, "highest_NQR_line_MHz": 0.262}, "Na": {"Vzz_1e21_V_per_m2": 0.016, "asymmetry": 0.1, "isotope": "23Na", "quadrupole_coupling_size_MHz": 0.04, "highest_NQR_line_MHz": 0.02}, "Tl": {"Vzz_1e21_V_per_m2": 1.34, "asymmetry": 0.08}, "I1": {"Vzz_1e21_V_per_m2": -1.34, "asymmetry": 0.33, "Vzz_axis": "at 23° to its shortest bond (to Na)", "isotope": "127I", "quadrupole_coupling_size_MHz": 22.3, "highest_NQR_line_MHz": 6.56}, "I2": {"Vzz_1e21_V_per_m2": 0.7, "asymmetry": 0.97, "Vzz_axis": "at 83° to its shortest bond (to Na)", "isotope": "127I", "quadrupole_coupling_size_MHz": 11.6, "highest_NQR_line_MHz": 3.09}}}, "structure": {"cell": {"a": 8.482, "b": 14.669, "c": 8.422, "beta": 109.66}, "sites": [["K", "2a", 0, 0, 0], ["K", "4g", 0, 0.3269, 0], ["Na", "2d", 0, 0.5, 0.5], ["Tl", "4h", 0, 0.1644, 0.5], ["I", "4i", 0.2649, 0, 0.7451], ["I", "8j", 0.2385, 0.3411, 0.7406]], "relaxed_in": "r²SCAN+rVV10", "starting_structure": "a calculated one from the Alexandria database"}, "ground_state": {"method": "r²SCAN+rVV10", "program": "dft", "energy_above_hull_meV_per_atom": 18, "magnetic_order": "none"}, "notes_on_the_results": {"notes": ["By Löwdin's projections, I1's p orbital along the axis of Vzz holds 1.89 electrons, and the two across it 1.83 each on average; I2's p orbital along the axis of Vzz holds 1.83 electrons, and the two across it 1.87 each on average. These counts move charge from anions to cations, so they compare only between sites with like neighbours, and to about 0.03 electron. In our tests an imbalance of under 0.2 electron followed the gradient poorly.", "Where the asymmetry is near 1, Vzz's sign and axis say little."]}, "run_times": {"this_property": ["r²SCAN+rVV10 single point with electric field gradients (12 atoms, 100 k-points): 16 s on 16 vCPUs (Intel Xeon).", "r²SCAN+rVV10 single point (12 atoms, 100 k-points): 38 s on 16 vCPUs (Intel Xeon).", "Together these used 14 vCPU-minutes."]}}